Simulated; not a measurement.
{"formula": "Ag2CuAsO4", "space_group": "P1", "property": "lattice thermal conductivity", "of": {"temperature_K": 600}, "method": {"name": "the phonons' Boltzmann equation with three-phonon, four-phonon and isotope scattering, and wave-like tunnelling between branches, on forces from r²SCAN", "program": "The DFT code, phono3py 4.13 and FourPhonon 1.3, with our own scripts for the force constants", "known_error": "In our tests near 300 K, some in PBEsol, crystals that were too anharmonic for this method or had imaginary modes came out at 0.3 to 4 times the measured value."}, "notes": ["The crystal is taken as perfectly ordered, and any mixing of its elements on one kind of site, as in a solid solution, would usually lower the conductivity, and greatly if their masses differ widely.", "An element's sites are numbered in the order in which the structure lists them.", "Wavevectors q are in the reciprocal axes of the conventional cell.", "The remaining notes are on the crystal's structure and ground state.", "r²SCAN binds monovalent Cu in oxides too weakly against divalent Cu and the metal, by about 0.1 eV for each Cu atom in our test against measurement. So it makes Cu₂O unstable against CuO and Cu, though the real one is stable.", "r²SCAN puts Cu's and Ag's filled d levels too high, so such a compound's gap is typically 0.8 to 1.5 eV too narrow, and can close."], "caution": "Some of these results are doubtful; see the notes after them.", "structure": {"cell": {"a": 4.998, "b": 5.058, "c": 5.294, "alpha": 63.7, "beta": 64.95, "gamma": 85.22}, "sites": [["Ag", "1a", 0, 0, 0], ["Ag", "1a", 0.1661, 0.7502, 0.5344], ["Cu", "1a", 0.3814, 0.6061, 0.9755], ["As", "1a", 0.7407, 0.3126, 0.4837], ["O", "1a", 0.0924, 0.2628, 0.2618], ["O", "1a", 0.5272, 0.9908, 0.6308], ["O", "1a", 0.6147, 0.5976, 0.2576], ["O", "1a", 0.753, 0.3794, 0.7667]], "relaxed_in": "r²SCAN", "starting_structure": "a calculated one from the Alexandria database"}, "values": {"conductivity_W_per_m_K": null}, "ground_state": {"method": "r²SCAN", "program": "dft", "energy_above_hull_meV_per_atom": 71, "magnetic_order": "none"}, "notes_on_the_results": {"notes": ["The conductivity isn't settled, since at 600 K the calculated widths of its phonons are on average 21.9% of their frequencies, counting none as over 100%, and we trust this perturbation theory only up to 8%. Without four-phonon scattering, whose calculated rates are unsure once they are so high, the mean width would be 13.5%. The fitted force constants give no imaginary phonon.", "The solution itself came to 0.68 W/(m K), as a mean over directions. That and the figures below may be far off, and count as no values. In our tests, crystals that were too anharmonic mostly came out at 0.4 to 0.9 times their measured conductivities, but CuI at 4 times. The force constants were fitted to the forces in 296 randomly displaced supercells, with Born charges found by perturbation theory with r²SCAN.", "By direction, the solution came to 0.68 W/(m K) along a, 0.68 along b and 0.51 along c, and its principal values are 0.49, 0.61 and 0.96. The lowest lies 20° from c.", "The heat capacity is 2.89 MJ/(m³ K). In displacements as large as classical thermal motion's, the cubic forces are 28% of the harmonic ones. The strongest bonds set that figure, which says little of a loosely held atom. Over all the modes, most of which carry little heat, the phonons' widths are on average 21.9% of their frequencies, and would be 13.5% without four-phonon scattering. Four-phonon collisions make 36% of the scattering of those that carry the heat.", "Half of the heat is carried by phonons below 33 cm⁻¹, and nine tenths below 157, in a spectrum that reaches 849 and whose widest gap runs from 499 to 728. Half is carried by free paths of over 2.5 nm, in modes that hold 0.74% of the heat capacity. Half is carried by phonons that are faster than 1.8 km/s, and half by those that live longer than 1.3 ps. These medians follow whichever modes still carry the heat, so more scattering can raise them.", "By frequency, in steps of 50 cm⁻¹ from zero, the shares of the heat are 70, 13, 6, 2, 1, 2, 1 and 1%, with 4% above 400. By branch, counted from the lowest at each wavevector, the first 6 carry 32, 22, 21, 2, 2 and 2%, and the other 18 together 18%.", "These are the 8 modes with the largest shares of the heat on this mesh of 1,331 wavevectors, each with its number of equivalent wavevectors, its frequency, speed and lifetime, and their joint share: branch 3 at q = (1/11, 0, 0), ×2, 31 cm⁻¹, 4.4 km/s, 4.5 ps, 3.7%; branch 3 at q = (0, 0, 1/11), ×2, 26 cm⁻¹, 3.8 km/s, 4.8 ps, 2.9%; branch 1 at q = (0, 1/11, 1/11), ×2, 6 cm⁻¹, 2.5 km/s, 10.0 ps, 2.6%; branch 1 at q = (1/11, 0, 1/11), ×2, 10 cm⁻¹, 2.0 km/s, 14 ps, 2.4%; branch 3 at q = (0, 1/11, 1/11), ×2, 28 cm⁻¹, 3.8 km/s, 3.0 ps, 1.8%; branch 3 at q = (0, 1/11, 0), ×2, 28 cm⁻¹, 4.0 km/s, 2.6 ps, 1.7%; branch 3 at q = (1/11, 1/11, 1/11), ×2, 33 cm⁻¹, 4.0 km/s, 2.4 ps, 1.5%; branch 2 at q = (1/11, 0, 1/11), ×2, 14 cm⁻¹, 2.1 km/s, 7.5 ps, 1.5%. The modes nearest Γ also stand for the longer waves that the mesh misses, so their shares, and those of the lowest frequencies, depend on the mesh. The four-phonon rates are sampled at random, so the lifetime and share of a mode that is scattered mostly that way can be far off.", "It would be 25% higher without four-phonon scattering, the same with one isotope of each element, and the same by relaxation times, which treat every collision as resisting the flow. Tunnelling between modes gives 65% of it, or 0.44 W/(m K), which is left out of the shares of the heat above. Our own correction for the longest sound waves, which phono3py's mesh samples poorly, gives 5% of the conductivity. In grains of 100 nm, whose walls scatter every phonon, it is 0.67 W/(m K), or 99% as much. That includes 0.44 W/(m K) of tunnelling, which was calculated again with the walls' scattering added to the modes' widths. Of the heat in those grains, tunnelling aside, half is carried below 35 cm⁻¹ and nine tenths below 171, and the lowest three branches carry 74%. With tunnelling, the conductivity within such a grain is 0.67 W/(m K) along a, 0.67 along b and 0.50 along c. Tunnelling isn't calculated again for the mean values without four-phonon scattering and with one isotope of each element, but is held at 0.44 W/(m K).", "By the fitted force constants, the lowest optical mode at Γ is 64 cm⁻¹, with 90% of its kinetic energy on Ag (51% on Ag2 and 39% on Ag1); and the lowest mode of the waves that double the cell, at q = (0, 1/2, 1/2), is 25 cm⁻¹, with 49% of its kinetic energy on Ag (39% on Ag1), 19% on Cu, 19% on O (10% on O2) and 13% on As. Under 40 cm⁻¹ the fit can be off by tens of cm⁻¹, and can hide a weak instability. A mode can be low because its atoms are heavy, so these shares needn't show which atom is held most loosely.", "At 600 K its phonons are strongly damped. Heat then also shifts their frequencies, which is left out, and can change the value by a third or more.", "A separate calculation of its harmonic spectrum, by frozen waves, found no imaginary mode at its own wavevectors."]}, "run_times": {"this_property": ["Drawing of randomly displaced supercells: 2 s on 4 vCPUs (Intel Xeon).", "r²SCAN single point, 230 runs: from 14 s (24 atoms, 45 k-points) to 5.1 min (40 atoms, 96 k-points) on 4 vCPUs, summing to 3.5 h.", "r²SCAN single point, 64 runs: from 5 s (24 atoms, 45 k-points) to 35 s (40 atoms, 50 k-points) on 16 vCPUs, summing to 19 min.", "r²SCAN single point, 6 runs (40 atoms, 50 k-points): 4 s each on one H100 GPU, summing to 22 s.", "r²SCAN DFPT permittivity and Born charges with their ground state (8 atoms, 216 k-points, further k-points of its own for the field's response): 5.1 min on 4 vCPUs (Intel Xeon 6975P-C).", "phono3py and FourPhonon, phonon Boltzmann transport with three-phonon scattering and randomly sampled four-phonon processes, after a fit of force constants to given forces (8 atoms, 1,331 three-phonon q-points): 11 min on 16 vCPUs (AMD EPYC).", "Together these used 22 vCPU-hours and 22 s of an H100."]}}